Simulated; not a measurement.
{"material": "amorphous SiO₂/largely crystalline HfO₂ with an oxide layer of 75% La and 25% Ac", "family": "dipole layers between amorphous silica and largely crystalline hafnia", "design": {"dopant": "Ac", "codopant": "La", "share": 75}, "added_cations_1e14_per_cm2": {"Ac": 1.81, "La": 5.44}, "method": "Learned potentials made this structure. NEP89 quenched the two films, and PET-MAD relaxed them, and then, with every mass set to 25 u, melted the middle of the stack at 5000 K, held it at 3200 K for 4.5 ps, cooled it to 1400 K in 9 ps and then to 100 K, and relaxed it. r²SCAN at 500 eV (PAW, Γ point, dipole correction) then relaxed it for up to 12 steps, towards 0.12 eV/Å. Atoms tagged 0 stayed where the potentials put them, and those tagged 2 moved as one body. The undoped stacks' and crystalline oxides' values were calculated beforehand in the DFT code, with the same PAW files. A threshold shift is the vacuum step of a blank, which is the same stack with a layer of HfO₂, less this stack's.", "check_against_measurements": "This method missed its check: for six elements, differences between mean shifts were 0.32 V off, where 0.25 was allowed and predicting no change gives 0.44. That supports a large change's direction, and not its size. The other quantities are unchecked. No measured shift was compared for Ac.", "limits": "There is no silicon channel, gate metal or fixed charge, and the layer was put at the interface by hand. The potentials have no explicit long-range electrostatics. PET-MAD's energies favour large dipoles more than r²SCAN's do, so it probably exaggerates differences between layers. The slab's free faces can set its gap. The melt's height is fixed by an assumed volume for each oxide, which the added thickness mostly repeats.", "note": "This is one small glass. Its step scatters from glass to glass by 0.6 to 1.2 V, depending on the layer, so only the mean of many is a prediction. A state's shares are as the DFT code divides it among the atoms, and another division would give other shares.", "zero_of_the_shifts": "The blank only adds HfO₂ to HfO₂, which should shift nothing, yet its vacuum step lies 0.26 ± 0.05 V from that of the stack with no layer, for an unknown cause. So the zero of these shifts is unsure by about that much, and those from the blank were mostly more negative than the measured ones.", "threshold_shift_of_all_cells_V": {"mean": -0.598, "standard_error": 0.068, "cells": 128, "mean_from_the_stack_with_no_layer": -0.333}, "r2SCAN": {"vacuum_step_hafnia_less_silica_eV": -1.195, "slab_gap_eV": 3.983, "highest_filled_state_shares": {"O": 0.95, "Si": 0.02, "Hf": 0.0, "La": 0.03, "Ac": 0.0}, "lowest_empty_state_shares": {"O": 0.41, "Si": 0.0, "Hf": 0.59, "La": 0.0, "Ac": 0.0}, "threshold_shift_V": 0.279, "largest_force_left_eV_per_angstrom": 0.075, "dopants": {"Ac": {"effective_coordination_number": 5.86, "oxygen_bond_angstrom": 2.562, "share_of_its_oxygens_on_Si": 0.29, "share_of_its_oxygens_on_Hf": 0.79}, "La": {"effective_coordination_number": 4.82, "oxygen_bond_angstrom": 2.389, "share_of_its_oxygens_on_Si": 0.62, "share_of_its_oxygens_on_Hf": 0.69}}, "Si_O_Si_bridges": 39, "oxygens_on_one_Si": 18, "O_O_bonds": 0}, "structure_from_the_learned_potentials": {"cell_angstrom": [10.5, 10.5, 30.0], "elements": "O O O O O O O O O O Si O O Si O Si O Si Si Si O O Si O Si Si O O O O O O O O O Si Si Si Si O O O O Si Si Si Si O O O O O O Si O Si Si Si O Si Si O O O Si O O O O O O O O O Hf O O Hf O O O O Hf Hf O Hf Hf O O O O O O O Hf Hf Hf O O O Hf O O O O Hf O O O O O Hf Hf O O O O Hf O O O Hf Hf O O Hf Hf O O O Hf O Hf O O Hf Hf O Hf O Hf O O O O La La O Ac O O La O La La Ac O O La O O O O O", "tags": "11111101011001100110110011000111111010000000110010101101010001010100000021221212222211112112111112211221111222121222221121212211222221111121221111111111111111111111", "positions_angstrom": [[0.373, 5.0, 13.266], [4.168, 9.243, 12.763], [8.29, 9.788, 10.269], [10.411, 3.724, 10.974], [2.552, 4.423, 11.077], [9.473, 6.024, 11.354], [4.453, 9.65, 6.936], [0.205, 10.254, 11.054], [8.537, 1.467, 6.488], [8.029, 7.346, 9.752], [3.793, 5.167, 11.851], [7.376, 3.233, 5.174], [0.946, 4.693, 7.176], [4.59, 4.604, 16.45], [4.842, 1.294, 13.153], [6.876, 3.673, 9.098], [5.668, 2.308, 6.7], [1.39, 1.903, 13.404], [1.439, 3.298, 10.697], [7.638, 4.477, 6.216], [7.502, 4.728, 10.132], [6.966, 2.127, 9.63], [7.037, 1.801, 5.96], [3.736, 7.984, 8.995], [9.775, 2.369, 15.479], [9.825, 10.106, 9.732], [4.227, 7.091, 6.588], [0.634, 2.072, 6.768], [2.06, 8.692, 7.07], [7.843, 8.096, 12.326], [3.259, 6.175, 13.034], [4.404, 6.2, 10.769], [8.417, 4.028, 12.736], [5.715, 4.978, 17.562], [4.156, 5.929, 15.6], [10.15, 5.696, 7.2], [7.52, 8.449, 10.771], [1.544, 3.213, 7.506], [5.978, 0.838, 9.347], [6.539, 0.26, 5.583], [0.088, 8.867, 8.902], [5.784, 6.479, 8.565], [7.687, 3.846, 7.714], [4.573, 2.698, 7.825], [5.286, 10.432, 12.424], [4.984, 7.238, 9.743], [0.469, 8.68, 7.32], [9.09, 5.178, 6.075], [5.906, 8.322, 10.53], [5.279, 3.87, 8.74], [1.797, 0.362, 13.772], [10.352, 9.984, 6.544], [1.673, 2.092, 11.799], [7.291, 8.648, 13.762], [9.738, 0.863, 8.675], [9.775, 4.643, 12.18], [5.798, 6.813, 6.958], [8.639, 5.901, 9.994], [4.536, 1.378, 8.781], [9.944, 0.983, 7.074], [3.575, 8.362, 7.406], [5.621, 0.279, 10.856], [6.461, 5.6, 6.129], [2.987, 0.752, 17.662], [6.073, 9.755, 6.799], [2.379, 2.81, 14.33], [9.519, 5.755, 8.693], [6.605, 8.215, 6.647], [3.15, 3.108, 7.165], [6.627, 10.364, 8.215], [1.504, 2.949, 9.093], [10.481, 7.232, 6.803], [4.684, 1.37, 23.008], [5.466, 3.421, 15.653], [1.181, 8.091, 24.398], [1.179, 9.345, 22.815], [4.843, 9.731, 19.703], [6.43, 5.507, 23.297], [6.024, 7.783, 14.381], [1.184, 6.62, 23.01], [6.43, 4.132, 24.768], [8.177, 9.347, 22.815], [9.931, 5.508, 23.298], [4.683, 2.84, 24.399], [4.924, 7.592, 18.056], [1.114, 2.306, 21.118], [1.243, 6.433, 20.454], [3.034, 3.058, 20.633], [8.18, 6.623, 23.008], [1.877, 8.086, 14.167], [2.506, 0.506, 21.148], [1.184, 4.094, 22.818], [6.303, 1.308, 21.092], [9.688, 2.914, 20.719], [3.017, 2.513, 18.57], [1.209, 9.613, 20.428], [4.032, 9.358, 17.861], [2.933, 1.692, 24.825], [2.93, 4.133, 24.776], [10.327, 0.497, 21.09], [8.442, 4.409, 20.597], [9.926, 1.694, 24.825], [2.933, 6.944, 24.826], [0.253, 9.648, 18.6], [4.959, 2.358, 19.1], [9.88, 5.49, 17.316], [8.061, 5.354, 16.241], [6.43, 9.384, 24.773], [8.181, 1.375, 22.999], [4.681, 6.622, 23.006], [10.426, 8.034, 20.76], [9.928, 0.257, 23.298], [5.082, 2.887, 21.083], [6.43, 6.941, 24.824], [9.931, 6.943, 24.824], [4.687, 9.346, 22.813], [4.678, 4.095, 22.817], [2.93, 0.258, 23.298], [2.448, 8.081, 19.806], [0.768, 5.553, 18.79], [1.18, 1.37, 23.015], [6.223, 0.613, 19.13], [4.682, 8.091, 24.397], [9.001, 7.463, 17.78], [2.931, 9.384, 24.766], [8.181, 2.841, 24.394], [7.239, 3.646, 17.01], [7.332, 7.058, 20.125], [8.181, 4.099, 22.812], [6.436, 1.69, 24.822], [8.18, 8.092, 24.399], [9.929, 4.135, 24.769], [6.433, 0.255, 23.297], [2.96, 5.79, 21.21], [1.148, 2.181, 19.119], [3.888, 7.716, 14.316], [8.77, 8.23, 19.619], [10.087, 0.996, 16.308], [1.181, 2.843, 24.402], [6.363, 4.455, 20.965], [2.932, 5.505, 23.302], [9.926, 9.385, 24.77], [9.937, 5.558, 21.205], [5.556, 10.427, 17.262], [3.262, 3.848, 17.05], [1.752, 5.108, 14.865], [9.575, 1.232, 18.686], [7.428, 1.989, 18.141], [4.905, 7.401, 20.454], [8.494, 4.4, 18.588], [10.371, 2.189, 13.955], [0.01, 8.884, 16.086], [8.394, 8.674, 14.948], [6.589, 3.072, 13.336], [1.725, 9.137, 12.179], [3.792, 1.055, 15.286], [8.15, 2.645, 15.43], [3.673, 9.035, 15.849], [6.768, 7.198, 16.7], [0.452, 6.644, 16.119], [10.413, 3.707, 16.27], [6.661, 10.09, 13.274], [4.913, 4.199, 12.43], [7.886, 9.954, 19.264]]}, "structure_after_r2SCAN": {"cell_angstrom": [10.5, 10.5, 30.0], "elements": "O O O O O O O O O O Si O O Si O Si O Si Si Si O O Si O Si Si O O O O O O O O O Si Si Si Si O O O O Si Si Si Si O O O O O O Si O Si Si Si O Si Si O O O Si O O O O O O O O O Hf O O Hf O O O O Hf Hf O Hf Hf O O O O O O O Hf Hf Hf O O O Hf O O O O Hf O O O O O Hf Hf O O O O Hf O O O Hf Hf O O Hf Hf O O O Hf O Hf O O Hf Hf O Hf O Hf O O O O La La O Ac O O La O La La Ac O O La O O O O O", "tags": "11111101011001100110110011000111111010000000110010101101010001010100000021221212222211112112111112211221111222121222221121212211222221111121221111111111111111111111", "positions_angstrom": [[0.56, 5.168, 13.175], [4.313, 9.35, 12.812], [8.279, 9.774, 10.23], [10.49, 3.736, 11.027], [2.621, 4.37, 11.094], [9.548, 6.084, 11.28], [4.453, 9.65, 6.936], [0.175, 10.286, 11.048], [8.537, 1.467, 6.488], [7.992, 7.324, 9.682], [3.897, 5.117, 11.803], [7.376, 3.233, 5.174], [0.946, 4.693, 7.176], [4.742, 4.678, 16.385], [5.023, 1.368, 13.157], [6.876, 3.673, 9.098], [5.668, 2.308, 6.7], [1.443, 1.854, 13.325], [1.493, 3.274, 10.699], [7.638, 4.477, 6.216], [7.522, 4.714, 10.14], [6.976, 2.121, 9.604], [7.037, 1.801, 5.96], [3.736, 7.984, 8.995], [9.895, 2.465, 15.33], [9.815, 10.104, 9.726], [4.227, 7.091, 6.588], [0.634, 2.072, 6.768], [2.06, 8.692, 7.07], [7.837, 8.014, 12.236], [3.496, 6.047, 13.085], [4.334, 6.244, 10.736], [8.553, 4.231, 12.804], [5.851, 5.021, 17.52], [4.259, 6.01, 15.588], [10.15, 5.696, 7.2], [7.512, 8.431, 10.706], [1.544, 3.213, 7.506], [5.978, 0.838, 9.347], [6.539, 0.26, 5.583], [0.088, 8.867, 8.902], [5.784, 6.479, 8.565], [7.687, 3.846, 7.714], [4.573, 2.698, 7.825], [5.426, 10.509, 12.423], [4.984, 7.242, 9.729], [0.469, 8.68, 7.32], [9.09, 5.178, 6.075], [5.893, 8.338, 10.497], [5.279, 3.87, 8.74], [1.742, 0.302, 13.729], [10.352, 9.984, 6.544], [1.757, 1.991, 11.711], [7.392, 8.685, 13.646], [9.738, 0.863, 8.675], [9.909, 4.763, 12.176], [5.798, 6.813, 6.958], [8.64, 5.905, 9.987], [4.536, 1.378, 8.781], [9.944, 0.983, 7.074], [3.575, 8.362, 7.406], [5.621, 0.278, 10.83], [6.461, 5.6, 6.129], [3.03, 0.732, 17.663], [6.073, 9.755, 6.799], [2.471, 2.735, 14.218], [9.519, 5.755, 8.693], [6.605, 8.215, 6.647], [3.15, 3.108, 7.165], [6.627, 10.364, 8.215], [1.504, 2.949, 9.093], [10.481, 7.232, 6.803], [4.889, 1.58, 22.785], [5.623, 3.561, 15.516], [1.387, 8.301, 24.175], [1.384, 9.555, 22.592], [5.055, 9.674, 19.563], [6.636, 5.717, 23.074], [6.094, 7.907, 14.319], [1.389, 6.83, 22.787], [6.635, 4.342, 24.545], [8.383, 9.557, 22.592], [10.136, 5.718, 23.074], [4.888, 3.05, 24.176], [5.092, 7.637, 17.856], [1.187, 2.592, 20.921], [1.436, 6.635, 20.205], [3.202, 3.224, 20.464], [8.386, 6.833, 22.784], [1.991, 8.115, 13.786], [2.74, 0.674, 20.932], [1.39, 4.304, 22.595], [6.466, 1.389, 20.89], [9.817, 3.189, 20.538], [3.143, 2.538, 18.463], [1.405, 9.825, 20.259], [3.99, 9.297, 17.853], [3.138, 1.902, 24.602], [3.136, 4.343, 24.553], [10.526, 0.736, 20.895], [8.586, 4.778, 20.326], [10.132, 1.904, 24.602], [3.138, 7.154, 24.602], [0.271, 9.778, 18.529], [5.093, 2.383, 18.942], [10.012, 5.652, 17.05], [8.175, 5.458, 16.065], [6.636, 9.594, 24.55], [8.387, 1.585, 22.776], [4.887, 6.832, 22.783], [10.669, 8.214, 20.598], [10.134, 0.467, 23.075], [5.263, 2.992, 20.873], [6.635, 7.151, 24.601], [10.136, 7.153, 24.6], [4.893, 9.556, 22.59], [4.884, 4.305, 22.594], [3.136, 0.468, 23.074], [2.634, 8.334, 19.416], [0.87, 5.804, 18.558], [1.386, 1.58, 22.792], [6.313, 0.617, 18.91], [4.888, 8.301, 24.174], [9.205, 7.603, 17.458], [3.137, 9.594, 24.543], [8.386, 3.051, 24.171], [7.38, 3.731, 16.876], [7.86, 6.924, 19.829], [8.387, 4.309, 22.589], [6.641, 1.9, 24.599], [8.386, 8.302, 24.176], [10.135, 4.345, 24.546], [6.639, 0.465, 23.074], [3.168, 6.023, 20.967], [1.241, 2.421, 18.941], [3.945, 7.748, 14.258], [9.129, 8.402, 19.282], [10.255, 1.122, 16.167], [1.386, 3.053, 24.179], [6.522, 4.618, 20.72], [3.137, 5.715, 23.079], [10.132, 9.595, 24.547], [10.226, 5.733, 21.013], [5.52, 10.459, 17.101], [3.429, 3.834, 16.915], [1.953, 5.013, 14.778], [9.671, 1.393, 18.531], [7.506, 2.033, 17.94], [5.258, 7.306, 20.185], [8.717, 4.43, 18.354], [10.435, 2.278, 13.782], [0.325, 8.95, 15.579], [8.547, 8.713, 14.763], [6.744, 3.16, 13.262], [1.964, 9.316, 11.892], [3.912, 1.016, 15.273], [8.274, 2.717, 15.31], [3.498, 8.979, 15.825], [6.949, 7.332, 16.531], [0.69, 6.718, 15.872], [10.543, 3.824, 16.061], [6.855, 10.148, 13.139], [5.1, 4.15, 12.152], [7.998, 9.987, 19.059]]}, "run_times": ["melt and quench of 2 cells with the learned potential PET-MAD, 64 runs (164 atoms): 1,995 to 6,386 s each on 4 vCPUs (AMD EPYC, Intel Xeon).", "r²SCAN relaxation, 128 runs (164 atoms): 280 to 3,078 s each on 16 vCPUs (AMD EPYC, Intel Xeon).", "HSE06 single point, 4 runs (164 atoms): 790 to 1,304 s each on 16 vCPUs (AMD EPYC, Intel Xeon)."]}